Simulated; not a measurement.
{"formula": "CdAl4P4Se", "space_group": "R3m", "property": "dielectric response", "method": {"name": "r²SCAN perturbation theory, at 0 K", "program": "dft", "known_error": "In our tests against measurements, in r²SCAN, electronic permittivities of main-group and closed-shell compounds were typically 4% too high (65 crystals), and static ones under 20 were 4% off (85, mostly measured at room temperature)."}, "notes": ["The indices and the reflectance, at normal incidence, hold well below the gap and above the vibrations, and the polarisability is by Clausius and Mossotti's relation. A single permittivity is a mean over directions, and the single index and the reflectance follow from the mean electronic permittivity. The principal indices are listed lowest first, and the birefringence is their spread.", "Tensors have x along a and y in the plane of a and b, and a Born tensor is that of the atom at its site's listed position, with a row for each direction of the field. An element's sites are numbered in the structure's order.", "The listed frequencies are harmonic, at Γ and transverse, with each degenerate set given once. Stability away from Γ wasn't calculated.", "The static permittivity is for a cell that keeps its shape, so it leaves out any part from a piezoelectric strain.", "The remaining notes are on the crystal's structure and ground state.", "The gap in r²SCAN is typically 20 to 30% too narrow, by our tests."], "caution": "Some of these results are doubtful; see the notes after them.", "values": {"static_permittivity": 9.72, "electronic_permittivity": 7.21, "ionic_permittivity": 2.51, "refractive_index": 2.69, "principal_refractive_indices": [2.663, 2.663, 2.73], "birefringence": 0.068, "reflectance_below_the_gap": 0.209, "electronic_polarisability_Å3_per_formula_unit": 35.1, "static_permittivity_tensor": [[9.62, 0, 0], [0, 9.62, 0], [0, 0, 9.9]], "electronic_permittivity_tensor": [[7.09, 0, 0], [0, 7.09, 0], [0, 0, 7.46]], "born_charges_e": [{"site": "Cd", "mean": 2.01, "tensor": [[1.92, 0, 0], [0, 1.92, 0], [0, 0, 2.2]]}, {"site": "Al1", "mean": 2.26}, {"site": "Al2", "mean": 2.23, "tensor": [[2.29, 0, 0], [0, 2.29, 0], [0, 0, 2.1]]}, {"site": "Al3", "mean": 2.43, "tensor": [[2.27, 0, 0], [0, 2.27, 0], [0, 0, 2.73]]}, {"site": "Al4", "mean": 2.28, "tensor": [[2.28, 0, 0], [0, 2.28, 0], [0, 0, 2.27]]}, {"site": "P1", "mean": -2.13, "tensor": [[-2.33, 0, 0], [0, -2.33, 0], [0, 0, -1.73]]}, {"site": "P2", "mean": -2.29, "tensor": [[-2.32, 0, 0], [0, -2.32, 0], [0, 0, -2.23]]}, {"site": "P3", "mean": -2.28, "tensor": [[-2.29, 0, 0], [0, -2.29, 0], [0, 0, -2.26]]}, {"site": "P4", "mean": -2.27, "tensor": [[-2.27, 0, 0], [0, -2.27, 0], [0, 0, -2.28]]}, {"site": "Se", "mean": -2.23, "tensor": [[-1.81, 0, 0], [0, -1.81, 0], [0, 0, -3.07]]}], "infrared_active_frequencies_cm-1": [42, 68, 93, 110, 132, 151, 164, 226, 282, 342, 392, 417, 418, 420, 424, 429, 450, 461], "permittivity_that_each_adds": [0.1, 0.0, 0.01, 0.0, 0.01, 0.04, 0.39, 0.1, 0.0, 0.1, 0.11, 0.0, 0.28, 0.01, 0.02, 1.16, 0.17, 0.0], "other_optical_frequencies_cm-1": [], "highest_polar_longitudinal_frequency_cm-1": 480}, "structure": {"cell": {"a": 3.923, "c": 49.153}, "sites": [["Cd", "3a", 0, 0, 0], ["Al", "3a", 0, 0, 0.1938], ["Al", "3a", 0, 0, 0.3992], ["Al", "3a", 0, 0, 0.5909], ["Al", "3a", 0, 0, 0.7965], ["P", "3a", 0, 0, 0.0507], ["P", "3a", 0, 0, 0.2423], ["P", "3a", 0, 0, 0.4477], ["P", "3a", 0, 0, 0.845], ["Se", "3a", 0, 0, 0.6396]], "relaxed_in": "r²SCAN", "starting_structure": "a calculated one, made by putting other elements into a structure from the Materials Project or the Crystallography Open Database and relaxing it with the learned potential PET-OMat"}, "ground_state": {"method": "r²SCAN", "program": "dft", "energy_above_hull_meV_per_atom": 32, "magnetic_order": "none"}, "notes_on_the_results": {"notes": ["The k-mesh may be coarse for the vibrations. It wasn't refined further, since a small error in their forces would change the static permittivity by under 4%.", "Of the 2.51 that the ions add to the mean permittivity, 1.16 comes from the vibration at 429 cm⁻¹ (kinetic energy 53% Al and 47% P), 0.39 from that at 164 cm⁻¹ (65% Se and 34% Cd) and 0.28 from that at 418 cm⁻¹ (58% Al and 42% P). The lowest vibration that adds 0.1 or more is at 42 cm⁻¹ (38% Cd, 24% P, 21% Al and 16% Se), and adds 0.10. The polar vibrations' mean frequency, weighted by what each adds and taken over inverse squares, is 168 cm⁻¹.", "The lowest optical vibration's kinetic energy is 38% Cd, 24% P, 21% Al and 16% Se, and the highest one's 56% Al and 43% P."]}, "run_times": {"this_property": ["r²SCAN DFPT Γ-point phonons, permittivity and Born charges with their ground state (10 atoms, 100 k-points, further k-points of its own for the field's response): 43 s on 16 vCPUs (AMD EPYC)."]}}